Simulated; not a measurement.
{"formula": "SrMo3O6(PO4)2", "space_group": "P2_1/m", "property": "orbital make-up of the electronic states", "method": {"name": "r²SCAN+U (U = 2.7 eV on Mo), with Löwdin's projections of the states", "program": "our DFT code", "known_error": "In our tests on eleven compounds of Cr to Ni, VASP's U, which acts on other orbitals than our DFT code's, gave the d states 1 to 9 points more of the valence edge, in one made the lowest empty state another band's, and moved the d states' centre up by up to 0.4 eV and the anion's p down by up to 0.6 in the five where those were compared, while another choice of orbitals often changes a share by 10 to 60% of itself."}, "notes": ["Our DFT code projects the states on free atoms' orbitals, made orthogonal by Löwdin's method, and our own script averages over energy, so counts and shares are approximate.", "A shell's centre is the mean energy of the middle 80% of its filled states, over all its element's atoms, and its marks are the means around their 10% and 90% points. Its count includes its share of the bonds, so a formally empty shell has one too.", "What a shell has below the lowest energy that is counted, as in the 2s bands of N, O and F, is left out, so its count can be short.", "Energies are from the valence-band top, and states are counted down to −12 eV. A shell may have gaps between its marks, so its centre is a mean and needn't be a level. Weight in a distant band can pull a mark far out, and the centre too.", "The U lowers the filled states of the shell that it acts on and raises the empty ones, so these figures depend on its size.", "The shares of the highest filled and the lowest empty state are means over any states that are degenerate with them. Those within 0.3 eV can differ, since a flatter band nearby can outweigh that state.", "The rest of the states lies in shells that aren't named, such as most elements' outer s, or in no orbital, as between the atoms. Most metals' empty p shells aren't projected on, so their neighbours' counts and shares take in part of that weight.", "The empty d shell of Sr is projected on for the shares, and not for the counts.", "The d shell of Sr is wide enough to take in part of the neighbours' states, so its weight in the filled states can be too high.", "The remaining notes are on the crystal's structure and ground state.", "The gap in r²SCAN+U may be too narrow, but a U on Mo or W can also open a gap in a crystal that is really a metal.", "r²SCAN+U can choose the wrong magnetic order, or give one to a crystal that really has none.", "A U can give moments to a compound with one d electron that really has none, as it does the metal SrVO₃, and VO₂, whose ions really pair."], "caution": "The crystal's structure or ground state is in some doubt; see the notes after the results.", "structure": {"cell": {"a": 8.36, "b": 6.441, "c": 10.668, "beta": 112.74}, "sites": [["Sr", "2e", 0.0111, 0.25, 0.2471], ["Mo", "2e", 0.3352, 0.25, 0.8766], ["Mo", "2e", 0.748, 0.25, 0.5126], ["Mo", "2e", 0.7613, 0.25, 0.8337], ["P", "2e", 0.3431, 0.25, 0.5612], ["P", "2e", 0.3785, 0.25, 0.1998], ["O", "2e", 0.2742, 0.25, 0.6739], ["O", "2e", 0.4377, 0.25, 0.0805], ["O", "2e", 0.5349, 0.25, 0.3331], ["O", "2e", 0.5412, 0.25, 0.6149], ["O", "2e", 0.5589, 0.25, 0.8848], ["O", "2e", 0.8717, 0.25, 0.7029], ["O", "2e", 0.8944, 0.25, 0.4392], ["O", "2e", 0.9289, 0.25, 0.9854], ["O", "4f", 0.2154, 0.0269, 0.861], ["O", "4f", 0.2594, 0.0637, 0.1921], ["O", "4f", 0.2648, 0.0633, 0.4664]], "relaxed_in": "r²SCAN+U (U = 2.7 eV on Mo)", "starting_structure": "a measured one from the Crystallography Open Database"}, "values": {"filled_shells": {"Mo 4d": {"electrons_per_atom": 3.5, "centre_eV": -4.99, "lower_mark_eV": -7.4, "upper_mark_eV": -1.6}, "P 3p": {"electrons_per_atom": 1.0, "centre_eV": -6.69, "lower_mark_eV": -7.9, "upper_mark_eV": -3.7}, "O 2p": {"electrons_per_atom": 4.9, "centre_eV": -4.04, "lower_mark_eV": -7.3, "upper_mark_eV": -2.0}}, "shares_within_0.3_eV_of_the_valence_band_top_percent": {"Mo 4d": 51, "O 2p": 44, "P 3p": 1, "Sr 4d": 1, "the rest": 3}, "shares_within_0.3_eV_of_the_conduction_band_bottom_percent": {"Mo 4d": 65, "O 2p": 29, "Sr 4d": 1, "P 3p": 1, "the rest": 4}, "shares_of_the_highest_filled_state_percent": {"Mo 4d": 51, "O 2p": 46, "P 3p": 1, "the rest": 3}, "shares_of_the_lowest_empty_state_percent": {"Mo 4d": 65, "O 2p": 29, "Sr 4d": 1, "the rest": 5}}, "ground_state": {"method": "r²SCAN+U", "program": "our DFT code", "energy_above_hull_meV_per_atom": 1, "magnetic_order": "ferrimagnetic"}, "notes_on_the_results": {"notes": ["The remaining notes are on the crystal's structure and ground state.", "Its opposed Mo moments are equal, as in an antiferromagnet, and it counts as ferrimagnetic only because no symmetry relates their sites.", "The electrons with a U may settle in several states, and this is the lowest that a search found in this cell.", "A U works against bonds between atoms of Mo or W, and favours moments in their place: in our tests with r²SCAN, it removed the pairs of MoO₂'s measured structure, and took the real La₂Mo₂O₇ from 9 to 67 meV per atom above the hull. Here such atoms have moments and lie near enough to bond, so those moments, the structure and any gap may be false, and the crystal may seem more stable than it is."]}, "run_times": {"this_property": ["Our DFT code, r²SCAN+U single point with density of states, 2 runs (40 atoms, 48 k-points, 432-point k-mesh for the density of states, spin-polarised): 3.2 to 4.2 min each on 16 vCPUs (AMD EPYC).", "Of these, the runs added for the analysis of the shells (methods run: r²SCAN+U) used 51 vCPU-minutes.", "Of these, the runs added for the analysis of the band edges (methods run: r²SCAN+U) used 67 vCPU-minutes.", "A calculation may also rest on runs that weren't added for it."]}}